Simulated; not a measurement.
{"formula": "Zr4CO", "space_group": "Pnc2", "property": "phonon-limited electrical resistivity", "method": {"name": "Harmonic phonons and their coupling to the electrons by linear response in r²SCAN, without spin–orbit coupling, and then the Boltzmann equation, whose result our own script scales to the converged plasma energy", "program": "dft", "known_error": "In our tests it gave 0.35 to 1.6 times the measured resistivities of 37 compounds, and typically 0.85 times."}, "notes": ["The mesh of phonons stands for a supercell 12 Å wide. The electrons' smearing of 0.4 eV, with which the phonons were calculated, can hide a weak charge-density wave. For the sums over the Fermi surface, the phonons and their coupling were interpolated onto a much denser mesh.", "The resistivity that is given without an axis is the inverse of the conductivity's mean over directions, the mean free path is a mean too, and the plasma energy a root mean square.", "In our tests on 20 superconductors, λ in r²SCAN was typically 1.5 times the value inferred from experiment."], "caution": "Some of these results are doubtful; see the notes after them.", "values": {"resistivity_300K_microohm_cm": 150, "resistivity_by_axis_300K_microohm_cm": {"a": 110, "b": 200, "c": 160}, "resistivity_rise_300K_percent_per_K": 0.39, "resistivity_77K_microohm_cm": 20, "resistivity_of_8nm_wire_along_best_of_three_axes_300K_microohm_cm": 130, "current_weighted_mean_free_path_300K_nm": 1.7, "drude_lifetime_300K_fs": 6.7, "electronic_thermal_conductivity_by_wiedemann_franz_300K_W_per_m_K": 4.9, "plasma_energy_eV": 2.2, "plasma_energy_by_axis_eV": {"a": 2.5, "b": 1.9, "c": 2.1}, "root_mean_square_fermi_speed_1e6_m_per_s": 0.22, "states_of_both_spins_at_fermi_level_per_eV_per_atom": 0.62, "electron_phonon_coupling_lambda": 0.64, "transport_electron_phonon_coupling": 0.66, "phonon_energy_below_which_half_of_the_transport_coupling_lies_meV": 19, "phonon_energy_below_which_half_of_the_resistivity_at_77K_lies_meV": 17}, "structure": {"cell": {"a": 5.736, "b": 5.285, "c": 6.51}, "sites": [["Zr", "4c", 0.169, 0.2453, 0], ["Zr", "4c", 0.3326, 0.7394, 0.2467], ["C", "2a", 0, 0, 0.7512], ["O", "2b", 0.5, 0, 0.9992]], "relaxed_in": "r²SCAN", "starting_structure": "a calculated one from the Alexandria database"}, "ground_state": {"method": "r²SCAN", "program": "dft", "energy_above_hull_meV_per_atom": 70, "magnetic_order": "none"}, "notes_on_the_results": {"notes": ["The density of states is averaged over much less than 0.1 eV, and a mean over that range differs from it.", "In μΩ cm, the resistivity is 1207 times the transport coupling, λ_tr, over the square of the plasma energy in eV, times 0.91 for how fully 300 K excites the phonons, and times 1.00 for the rest: the current favours the states that scatter least, and the bands change within kT of the Fermi level. The rise with temperature and the value at 77 K are by Ziman's formula, which at 77 K lay 10 to 80% above the full Boltzmann equation in our tests.", "The mean free path is so short that a real crystal's resistivity would begin to saturate, below the value given. The wire is a square one along a, the best of three directions at right angles, whose walls scatter every electron diffusely. Wires in other directions may differ: in our two tests on cubic metals, they gave up to 7% more in NiAl, and about twice as much in ReO₃.", "The mean free path isn't scaled to the converged plasma energy, and its convergence with the mesh for the Fermi surface wasn't checked. With an eighth of the points on the mesh for the Fermi surface, the resistivity comes out within 1%, and the wire's differs by 1%. The full mesh's density of states is within 3% of the converged one. The phonons' own mesh wasn't refined. At q = (0, 0, 0.5), q = (0, 0.5, 0.5), q = (0.5, 0, 0.5) and q = (0.5, 0.5, 0.5) in the reciprocal axes of the cell that is given, where a distortion would double the primitive cell, the phonons are merely interpolated, so an instability there could be missed."]}, "run_times": {"this_property": ["r²SCAN single point (12 atoms, 48 k-points): 12 s on 4 vCPUs (Intel Xeon).", "r²SCAN single point (12 atoms, 480 k-points): 13 s on 16 vCPUs (Intel Xeon).", "r²SCAN relaxation (12 atoms, 200 k-points, 3 steps): 13 s on 16 vCPUs (Intel Xeon).", "r²SCAN DFPT electron–phonon coupling with its ground state, Boltzmann resistivity and Eliashberg equations (12 atoms, 216 k-points, 8-point q-mesh, 4,096-point fine k- and q-mesh): 89 min on 60 vCPUs (Intel Xeon).", "Together these used 89 vCPU-hours."]}}